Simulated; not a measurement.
{"formula": "NaMnPaS4", "space_group": "Imma", "property": "relaxed structure and formation energy", "method": {"name": "r²SCAN", "program": "dft", "known_error": "On compounds of Pa to Cm in our tests, with or without rVV10, it missed over 50 measured formation enthalpies by 0.07 to 0.08 eV per atom and 147 volumes by 2.2% on average. Its competing phases and elements may have used any of our builds. Put on one zero, their energies agreed within 0.13 meV per atom in nine of ten, but about one magnetic run in fifty ended in another state."}, "notes": ["A learned potential took the relaxation's first steps, and DFT finished it. No distortion of lower symmetry was looked for, except any that an order of spins or orbitals brings, so the crystal may be unstable against one.", "The values with spin–orbit coupling rest on a further run, with no atom moved and the spins started along c. All the others leave it out. With Pa to Cm we haven't tested the coupling's effect on the formation energy against measurement, and it can differ much between functionals and between programs.", "The hull is built from a list of measured and predicted phases of these elements, in the same method. Most of those were relaxed by a learned potential and then loosely by DFT, which in a few left the potential's cell as it was.", "In our tests the cohesive energies of 22 transition metals missed by 0.4 eV per atom on average, and a compound carries its elements' errors in proportion.", "In our tests the cohesive energies of Th to Cm missed by up to 1 eV per atom.", "A label such as S1 counts that element's sites, in the structure's order.", "Our list of phases has no other structure of this formula, so none was compared.", "Few compounds of Pa have been made, so a missing competing phase is likelier than usual.", "Protactinium has no stable isotope, so this crystal is radioactive.", "Its gap is called direct or indirect in the zone of the magnetic cell, which is twice as large as the crystal's primitive cell and folds its bands.", "With spin–orbit coupling a gap in r²SCAN is usually too narrow, so it needn't be nearer the real one than the gap without.", "r²SCAN can choose the wrong magnetic order, or give one to a crystal that really has none."], "caution": "Some of these results are doubtful; see the notes after them.", "structure": {"cell": {"a": 7.739, "b": 8.389, "c": 10.373}, "sites": [["Na", "4e", 0, 0.25, 0.6612], ["Mn", "4c", 0.25, 0.25, 0.25], ["Pa", "4a", 0, 0, 0], ["S", "8h", 0, 0.0477, 0.2472], ["S", "8i", 0.2186, 0.25, 0.9938]], "relaxed_in": "r²SCAN", "before_relaxation": {"source": "a calculated one from the Alexandria database", "space_group": "Imma", "cell": {"a": 7.718, "b": 8.406, "c": 10.435}, "sites": [["Na", "4e", 0, 0.25, 0.6635], ["Mn", "4c", 0.25, 0.25, 0.25], ["Pa", "4a", 0, 0, 0], ["S", "8h", 0, 0.0508, 0.2472], ["S", "8i", 0.2184, 0.25, 0.9942]]}}, "values": {"formation_energy_eV_per_atom": -1.521, "energy_above_hull_meV_per_atom": 43, "cohesive_energy_eV_per_atom": 4.74, "band_gap_eV": 1.11, "gap_is_direct": true, "least_direct_gap_eV": 1.11, "density_g_per_cm3": 4.31, "volume_Å3_per_atom": 24.05, "magnetic_order": "antiferromagnetic", "kind_of_order_is_decided_in_this_method": true, "net_moment_μB_per_formula_unit": 0.0, "formation_energy_with_spin_orbit_eV_per_atom": -1.529, "band_gap_with_spin_orbit_eV": 0.87, "dimensions_of_bonding": 3, "is_polar": false, "nearest_neighbours_Å": {"Mn–S": 2.57, "Pa–S": 2.6, "Na–S": 2.67}, "neighbours": {"Na": "4 S (2 at 2.67 and 2 at 2.71 Å) [NaS₄, with angles of 102, 107 and 138°]", "Mn": "6 S (4 at 2.57 and 2 at 2.67 Å) [MnS₆ octahedron, angles 83 to 97°]", "Pa": "6 S (2 at 2.60 and 4 at 2.70 Å) [PaS₆ octahedron, angles 78 to 102°]", "S1": "2 Mn at 2.57 Å, 1 Pa at 2.60 Å and 1 Na at 2.67 Å", "S2": "1 Mn at 2.67 Å, 2 Pa at 2.70 Å and 1 Na at 2.71 Å"}, "shortest_distances_of_other_pairs_Å": {"Mn–Pa": 3.86, "Mn–Mn": 3.87}, "lowest_mixture_of_other_formulas": [{"formula": "NaPaS3", "space_group": "R-3", "share_of_atoms": 0.714, "formation_energy_eV_per_atom": -1.741, "structure_is_by_analogy": true}, {"formula": "MnS", "space_group": "F-43m", "share_of_atoms": 0.286, "formation_energy_eV_per_atom": -1.12, "structure_is_from": "the Materials Project"}], "energy_above_that_mixture_meV_per_atom": 43}, "notes_on_the_results": {"notes": ["Through its 4 S, Na shares corners with 6 Mn and 6 Pa. Through its 6 S, Mn shares edges with 2 Mn and 4 Pa, and corners with 6 Na. Through its 6 S, Pa shares edges with 4 Mn and 2 Pa, and corners with 6 Na.", "The formation energy is relative to bcc Na, antiferromagnetic δ-Mn (lower in r²SCAN than its usual form), tetragonal Pa and orthorhombic S₈.", "The MnS in the mixture lies 45 meV per atom below its usual form, which is in space group Fm-3m (COD 9008675).", "Without a U, the gap in r²SCAN of a compound with moments on an open d shell can be several times too narrow."]}, "run_times": {"relaxation_and_ground_state": ["The learned potential PET-OMat, first guess at the structure, which DFT may not use (14 atoms): 9 s on 4 vCPUs (AMD EPYC).", "r²SCAN single point, 5 runs (14 atoms, spin-polarised): from 19 s (3×3×3 k-mesh) to 27 s (48 k-points, light settings) on 4 vCPUs (Intel Xeon), summing to 1.9 min.", "r²SCAN single point, 8 runs (spin-polarised): from 12 s (28 atoms, 24 k-points, light settings) to 39 s (14 atoms, 128 k-points) on 16 vCPUs, summing to 2.7 min.", "r²SCAN relaxation, 2 runs (spin-polarised): 26 s (14 atoms, 4×4×4 k-mesh, 7 steps) and 96 s (28 atoms, 64 k-points, 6 steps) on 16 vCPUs (Intel Xeon).", "r²SCAN single point with band energies, 3 runs (28 atoms, spin-polarised): from 27 s (12 k-points, bands at 13 k-points) to 75 s (64 k-points, bands at 40 k-points) on 16 vCPUs (Intel Xeon), summing to 2.7 min.", "r²SCAN+SOC single point with band energies, 2 runs (28 atoms, 12 k-points): 51 s (bands at 13 k-points) and 1.7 min (with a search for the band edges over many further k-points) on 16 vCPUs (Intel Xeon).", "Together these used 2.8 vCPU-hours."]}}